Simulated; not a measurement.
{"formula": "CaLa3Sn12", "space_group": "P4/mmm", "property": "electric field gradients and quadrupole couplings", "method": {"name": "r²SCAN", "program": "dft", "known_error": "In our tests on 74 crystals, 83 quadrupole couplings of various elements lay typically 10% from the measured ones, and within 25% four times in five, though small ones can be far off."}, "notes": ["Spin–orbit coupling is left out, which can move the gradients at and beside Sn. In our tests it moved some heavy elements' by next to nothing, and Bi's in Bi₂Se₃ by over half.", "The remaining notes are on the crystal's structure and ground state.", "r²SCAN puts grey tin, the reference for Sn, about 0.1 eV per atom too far below white tin, the metal (against the real difference in Mehl et al., arXiv:2010.07168). So a metal's formation energy can be about 0.1 eV too high for each Sn atom, as our fit to measured intermetallics also finds, with a wide scatter. That changes its energy above the hull only where elemental Sn is a competing phase."], "caution": "Some of these results are doubtful; see the notes after them.", "structure": {"cell": {"a": 4.782, "c": 19.159}, "sites": [["Ca", "1a", 0, 0, 0], ["La", "1b", 0, 0, 0.5], ["La", "2g", 0, 0, 0.2498], ["Sn", "1c", 0.5, 0.5, 0], ["Sn", "1d", 0.5, 0.5, 0.5], ["Sn", "2h", 0.5, 0.5, 0.2478], ["Sn", "4i", 0, 0.5, 0.1216], ["Sn", "4i", 0, 0.5, 0.3741]], "relaxed_in": "r²SCAN", "starting_structure": "a calculated one from the Alexandria database"}, "values": {"sites": null}, "ground_state": {"method": "r²SCAN", "program": "dft", "energy_above_hull_meV_per_atom": 15, "magnetic_order": "none"}, "notes_on_the_results": {"notes": ["The gradients are for atoms at rest. Vzz is the tensor's principal value of largest size, in 10²¹ V/m², and η its asymmetry. C_Q is the size of eQVzz/h, for ¹³⁹La, which has spin 7/2 and Q = +206 mb (Stone, IAEA, INDC(NDS)-0833, 2021). A site's number counts its element's sites in the structure's order. None is given as a value, since a gradient at La didn't settle.", "At La1, Vzz = +0.52 along c and η = 0, so ¹³⁹La has C_Q = 2.61 MHz and its highest NQR line at 0.560 MHz. A coarser mesh of k-points changes it by 23%.", "The gradient at La2 didn't settle, since its Vzz of about +0.42 changes by 0.16 on a coarser mesh of k-points.", "Vzz at other sites: Ca −0.12, Sn1 +10.5, Sn2 +17.7, Sn3 +18.2, Sn4 +15.4, Sn5 +17.3. Vzz at Ca is unsure, since it changes much with the k-points.", "At another element's site that isn't called unsure, a coarser mesh of k-points may change the gradient by up to a quarter, or by 0.04 × 10²¹ V/m² where it is small."]}, "run_times": {"this_property": ["r²SCAN single point with electric field gradients, 2 runs (16 atoms): 17 s (256 k-points) and 20 s (484 k-points) on 16 vCPUs (AMD EPYC)."]}}